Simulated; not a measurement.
{"title": "Selective deposition: a molecule's loss from a full layer of HexSH [hexanethiol] on bare TiN(100), by heat", "notation": "A star marks what is bound to the surface. Where an atom or a bond is called the face's, it may be the layer's.", "scope": "Only a few sorts of loss were searched, and “the by-product” is whatever leaves the layer. The molecule's going back as it came isn't among them. What a scission leaves on the metal wasn't followed further. No other isomer of what leaves was searched.", "series": [{"series": "Selective deposition: a molecule's loss from a layer of HexSH [hexanethiol] on each surface, by heat", "what_changes": "the surface"}, {"series": "Selective deposition: a molecule's loss from a layer of each inhibitor on bare TiN(100), by heat", "what_changes": "the inhibitor"}], "method": {"slab": "The slab was cut from the bulk crystal, with 4 atomic layers. The lowest 2 are held at the bulk's places. Its pattern was then repeated in a wider cell. It carries a layer of C₆H₁₃S from HexSH, held by S–Ti bonds (HexSH → C₆H₁₃S* + ½ H₂), with 10 in the cell, or 5.6 per nm². Learned potentials proposed that packing, and it's full by our own criterion. For each sort of loss up to three molecules were tried, from the half that the potential finds better held (or the nearest pairs, for a disulfide), and the easiest is given. A weaker one may go sooner, and the last ones later. For this record DFT relaxed all but the 80 held atoms of the slab's 360 (Ti₈₀C₆₀H₁₃₀N₈₀S₁₀), in a periodic cell of 13.36 by 13.36 Å at 90° (1.78 nm²) that is 32.5 Å high.", "dft": "Plane-wave PAW DFT, with a cutoff of 510 eV (around which the plane waves fade out), a 2×2 mesh of k-points shifted from Γ by 0.5 and 0.5 of a step, Gaussian smearing of 0.2 eV and a dipole correction. Each gas is one molecule in a box, at the same cutoff. Structures were converged on r²SCAN+rVV10's own forces, to 0.03 eV/Å unless a doubt says otherwise, by our optimiser, in which a learned potential only chooses the next point. Each energy is then a single point with a search for lower electronic states, magnetic ones included. The values in optB88-vdW, rev-vdW-DF2 and RPBE are such single points on r²SCAN+rVV10's structures, and not those methods' own minima or saddles. RPBE has no dispersion term, so can put a state that dispersion binds, as it does a large adsorbed molecule, far too high.", "search_for_reactions": "The sorts of reaction were chosen by rule, from the molecule's groups and the face's sites. Each was searched with the potential PET-MAD (PET-MAD-S 1.6, learned from r²SCAN without spin), with D3(BJ) added, from many conformers at a few sites of each kind, by climbing from half-made bonds and by driving them. DFT followed the likeliest paths of the likeliest sorts, going by their tops and by how firmly their products are held. A product is its own path's unless its outcome says otherwise, and a lower one may lie at another site. A saddle has a negative curvature in DFT, and was followed down on both sides. No barrier was searched for between the layer and a path's own start. A lower path, or another reaction altogether, may exist.", "warnings": "The optimiser's points go through the program's interface for dynamics, which can warn of a trajectory's energy whenever the search jumps to an unrelated structure. A real change of electronic state at a given structure shows against its single point, and is then listed as a doubt.", "states": "All of these are r²SCAN+rVV10's, unless a key names another method. An atom's number is its place in the cell, and a bonded neighbour is any atom within about 1.3 times the sum of the covalent radii, which at a saddle can be a mere contact. Energies count from the surface before the step, with any arriving gas far away. An imaginary wavenumber is from DFT's curvature along a direction that the optimiser's model gave, so its size is a lower limit. Atoms' moments are Hirshfeld's. The dipole is the whole cell's, and is positive where its positive end is on top. Lists of vibrations hold the other atoms still, and so can give a smaller imaginary one. Positions are those of the molecule and the atoms that hold it, with the vacuum along +z."}, "known_errors": ["This method's transition states missed our check against measurements: r²SCAN+rVV10 put 18 of 19, mostly of small molecules on silicon and metals, lower against the gas than experiments do, and was off by 0.38 eV on average (76% of their mean size, or 3.7 decades in a rate at 250 °C), and rev-vdW-DF2 by 0.30 eV (59%). A second check judged r²SCAN+rVV10's mean errors by pass marks that we fixed beforehand. Its measurements are mostly of small molecules, and its desorptions mostly of weakly bound ones, near 200 K. The 55 free-energy barriers to desorption from metals were 22% off, mostly too high, which passes, but is no better than guessing one value for all (rev-vdW-DF2 was 30% off, mostly too low, and misses). Without Au and Ag r²SCAN+rVV10's error is 32%, which would miss. The 31 on bare oxides and graphite were 18% off, which passes (rev-vdW-DF2 was 29% off, and misses). The 20 prefactors of desorption were 1.5 decades off, mostly too high, which only just passes, but is no better than guessing one value for all. The 16 free-energy barriers to a first reaction on metals were 26% off, mostly too low, which misses (rev-vdW-DF2 was 26% off, mostly too low, and misses). The 14 free-energy barriers to a layer's decomposition on metals were 51% off, mostly too high, which misses, and is no better than guessing one value for all (rev-vdW-DF2 was 50% off, and misses). The worst was four times too high, in a perfect layer that left its fragments no free site, and 3 more layers gave no value. The 10 chances that a precursor reacts at a collision were 4.2 decades off, too high in 8, which misses, and is no better than guessing one value for all (rev-vdW-DF2 was 4.0 decades off, too high in 8, and misses). About half of those references are our estimates from the dose that saturates a face, whereas the calculation is for its best site. The 12 chances that H₂ or CH₄ reacts at a collision with a metal were 1.6 decades off, too high in 12, which passes (rev-vdW-DF2 was 1.0 decades off, too high in 10, and passes). The 43 full layers' densities were 27% off, which misses. On metals the outcome was right for 42 of 43 molecules that react on heating, and 18 of 27 that leave whole, which misses. Another 5 of its slowest cases hadn't ended. No rate was checked for a precursor of Mo, Ru or Hf, on a native oxide, or for any precursor on a layer.", "Outside the rates, energies are electronic ones, extrapolated to no smearing, with no zero-point, thermal or entropy terms and no spin–orbit coupling. They hold for this slab and coverage, and the slab's size wasn't varied for this case.", "The layer is one small, perfect patch, and its neighbours' rearranging adds noise to every energy. A molecule beside a gap, a step or an earlier loss may go much sooner. One that has made further bonds to the face or to its neighbours, which this layer leaves out, may go much later.", "These are calculated steps on ideal slabs, and no forecast of whether or where a film grows, even where the methods agree. A rule that we built on such steps called 22 of 50 published cases of selective deposition rightly (44%), where always saying “no selectivity” gets 25."], "doubts": ["Some of these results are doubtful; see the notes after them."], "reactions": [{"sort": "S–C scission, with which other bonds in the layer change too", "equation": "2 C₆H₁₃S* → C₁₂H₂₆S* + S*", "reacting_bonds": {"where_the_path's_search_began": "with the C brought to a Ti atom bonded to five N and one S, for the third molecule that was tried", "bonds_to_break": ["S327–C326"], "pairs_that_the_search_drew_together": ["C326–Ti128"]}, "outcome": "One saddle was found on the path.", "doubts": ["Some of these results are doubtful; see the notes after them."], "values": [{"quantity": "energy of the highest saddle, from the surface before it", "eV": {"r²SCAN+rVV10": 2.11, "optB88-vdW": 1.93, "rev-vdW-DF2": 2.01, "RPBE": 1.83}, "agreement": "The slab's 3 methods with dispersion agree on the sign, and span 0.18 eV, or 9% of r²SCAN+rVV10's value. RPBE, without dispersion, has the same sign as r²SCAN+rVV10."}, {"quantity": "reaction energy with all the products on the surface, from the surface before it", "eV": {"r²SCAN+rVV10": 1.03, "optB88-vdW": 0.97, "rev-vdW-DF2": 1.02, "RPBE": 0.62}, "agreement": "The slab's 3 methods with dispersion agree on the sign, and span 0.06 eV, or 6% of r²SCAN+rVV10's value. RPBE, without dispersion, has the same sign as r²SCAN+rVV10."}], "states": [{"state": "the path's start", "is": "a minimum", "energy_eV": 0.64, "lengths_Å": {"S327–C326": 1.82, "C326–Ti128": 3.38}, "other_bonds_since_the_reactants": "Ti128–S327 parted"}, {"state": "the saddle", "is": "a saddle", "energy_eV": 2.11, "lengths_Å": {"S327–C326": 2.48, "C326–Ti128": 3.57}, "imaginary_wavenumber_per_cm": 496, "bonded_neighbours_Å": {"Ti128": "N108 1.98, N159 2.07, N158 2.09, N146 2.11, N147 2.12", "C326": "H340 1.07, H339 1.08, C325 1.49", "S327": "Ti134 2.21"}, "bader_charges_e": {"Ti128": 1.86, "C326": 0.01, "S327": -0.78}, "work_function_eV": 3.71, "dipole_e_Å": -1.13, "other_bonds_since_the_reactants": "Ti128–S327 parted"}, {"state": "the path's end", "is": "a minimum", "energy_eV": 1.03, "lengths_Å": {"S327–C326": 3.28, "C326–Ti128": 4.08}, "bonded_neighbours_Å": {"Ti128": "N108 1.99, N159 2.07, N158 2.10, N146 2.11, N147 2.12", "C326": "H340 1.09, H339 1.09, C325 1.52, S267 1.81", "S327": "Ti134 2.14"}, "bader_charges_e": {"Ti128": 1.88, "C326": -0.09, "S327": -0.85}, "work_function_eV": 3.74, "dipole_e_Å": -1.16, "other_bonds_since_the_reactants": "S267–C326 formed, and Ti128–S327 and Ti137–S267 parted"}], "vibrations_at_its_top": {"method": "r²SCAN+rVV10, harmonic, with imaginary wavenumbers written as negative", "moving_atoms": "CH2S2", "zero_point_energy_less_the_reactants_eV": -0.06, "wavenumbers_per_cm": [3294, 3169, 1379, 960, 896, 870, 755, 432, 367, 301, 279, 221, 199, 121, -431]}, "positions_Å": {"the saddle": "N108 0.00 6.67 10.23; Ti128 -0.01 6.68 12.21; Ti134 1.34 4.04 12.72; N146 -0.67 4.67 12.36; N147 2.01 6.03 12.34; N158 -1.98 7.37 12.29; N159 0.59 8.66 12.27; C325 -0.65 5.85 16.84; C326 -0.83 5.40 15.44; S327 1.30 4.26 14.91; H339 -1.27 4.45 15.16; H340 -0.45 6.03 14.65", "the path's end": "N108 0.00 6.67 10.24; Ti128 -0.02 6.67 12.23; Ti134 1.37 4.04 12.74; N146 -0.67 4.67 12.36; N147 2.01 6.04 12.31; N158 -2.00 7.37 12.33; N159 0.59 8.65 12.27; S267 -2.80 6.07 14.89; C325 -1.04 5.62 17.06; C326 -1.50 5.11 15.70; S327 1.57 4.31 14.86; H339 -1.82 4.07 15.72; H340 -0.67 5.16 14.98"}, "notes_on_the_results": {"doubts": ["The path's start lies 0.64 eV above the surface before the step. No path up to it was converged, so a higher saddle may lie there.", "By the path's end, S267–C326 formed, and Ti137–S267 parted too. The energies include that."]}}, {"sort": "loss of an alkene", "equation": "C₆H₁₃S* → C₆H₁₂ + SH*", "reacting_bonds": {"where_the_path's_search_began": "with a hydrogen going to an S atom bonded to one C and two Ti, for the first molecule that was tried", "bonds_to_form": ["H357–S347"], "bonds_to_break": ["S347–C346", "C345–H357"]}, "outcome": "Two saddles were found on the path. DFT relaxed another start at this site to a minimum with the by-product still adsorbed, and that gives the products on the surface. This path wasn't joined to it.", "values": [{"quantity": "energy of the highest saddle, from the surface before it", "eV": {"r²SCAN+rVV10": 3.09, "optB88-vdW": 2.97, "rev-vdW-DF2": 2.91, "RPBE": 2.89}, "agreement": "The slab's 3 methods with dispersion agree on the sign, and span 0.18 eV, or 6% of r²SCAN+rVV10's value. RPBE, without dispersion, has the same sign as r²SCAN+rVV10."}, {"quantity": "reaction energy with all the products on the surface, from the surface before it", "eV": {"r²SCAN+rVV10": 1.18, "optB88-vdW": 1.04, "rev-vdW-DF2": 1.06, "RPBE": 0.31}, "agreement": "The slab's 3 methods with dispersion agree on the sign, and span 0.14 eV, or 12% of r²SCAN+rVV10's value. RPBE, without dispersion, has the same sign as r²SCAN+rVV10."}, {"quantity": "reaction energy with the by-product in the gas, from the surface before it", "eV": {"r²SCAN+rVV10": 1.79, "optB88-vdW": 1.83, "rev-vdW-DF2": 1.54, "RPBE": -0.82}, "agreement": "The slab's 3 methods with dispersion agree on the sign, and span 0.29 eV, or 16% of r²SCAN+rVV10's value. RPBE, without dispersion, has the opposite sign to r²SCAN+rVV10."}, {"quantity": "desorption energy of the by-product, which includes the surface's relaxation afterwards, with no barrier searched for", "eV": {"r²SCAN+rVV10": 0.61, "optB88-vdW": 0.79, "rev-vdW-DF2": 0.49, "RPBE": -1.13}, "agreement": "The slab's 3 methods with dispersion agree on the sign, and span 0.30 eV, or 49% of r²SCAN+rVV10's value. RPBE, without dispersion, has the opposite sign to r²SCAN+rVV10."}], "notes": ["Where two minima follow each other on the path, the saddle between them wasn't located. They can differ in conformation or in bonding."], "states": [{"state": "saddle 1", "is": "a saddle", "energy_eV": 3.09, "lengths_Å": {"H357–S347": 1.52, "S347–C346": 1.82, "C345–H357": 1.76}, "angles_deg": {"C346–S347–H357": 75, "C345–H357–S347": 102}, "imaginary_wavenumber_per_cm": 1920, "bonded_neighbours_Å": {"C345": "H358 1.09, C344 1.49, C346 1.49", "C346": "H359 1.09, H360 1.09, C345 1.49, S347 1.82", "S347": "H357 1.52, C346 1.82, Ti122 2.74, Ti125 2.83", "H357": "S347 1.52"}, "bader_charges_e": {"C345": -0.09, "C346": -0.05, "S347": -0.31, "H357": 0.09}, "moments_muB": {"cell": 0.37, "C345": 0.37, "C346": 0.02, "S347": 0.08, "H357": 0.0}, "work_function_eV": 3.64, "dipole_e_Å": -1.04}, {"state": "the surface after the step", "is": "a minimum", "lengths_Å": {"H357–S347": 1.35}, "bonded_neighbours_Å": {"S347": "H357 1.35, Ti125 2.59, Ti122 2.68", "H357": "S347 1.35"}, "bader_charges_e": {"S347": -0.48, "H357": -0.07}, "work_function_eV": 3.81, "dipole_e_Å": -1.2}, {"state": "the products together on the surface", "bonded_neighbours_Å": {"C345": "H358 1.09, C346 1.33, C344 1.50", "C346": "H359 1.08, H360 1.09, C345 1.33", "S347": "H357 1.35, Ti125 2.62, Ti122 2.67", "H357": "S347 1.35"}, "bader_charges_e": {"C345": -0.04, "C346": -0.05, "S347": -0.48, "H357": -0.07}, "work_function_eV": 3.79, "dipole_e_Å": -1.19}]}], "rates": {"about": "Rates are by transition-state theory, from each named method's energies on r²SCAN+rVV10's structures, with a value for each temperature. The spread is the range of the methods' logarithms. rev-vdW-DF2 and optB88-vdW are close kin, so their agreement shows little. Gases are ideal, with their translation, rigid rotation, symmetry number and spin. Calculated vibrations are r²SCAN+rVV10's harmonic ones, of the whole molecule and of the surface's light atoms that it engages. A small imaginary one counts as real, and any under 50 cm⁻¹ is raised to that. Estimated vibrations come from a rule of ours, which turns a gas's rigid motions into soft vibrations and is fitted to calculated ones, so their prefactors are only typical ones. On 919 calculated states, most of them outside that fit, it misses the free energy's thermal part by 12% on average (about 13-fold in a rate at 280 °C), and by far more with bulky ligands, so it's shifted to match a like calculated state where there is one. Every site is taken to cover 0.2 nm², to match the calculated one, to ignore its neighbours and to trap each molecule that strikes it while it's empty. Desorption follows from that by detailed balance. “At once” marks a constant over kT/h, about 10¹³ s⁻¹, where this theory fails and no spread is given. A reaction's rate is how fast an unreacted site is converted for good, if that were its only reaction. A product can fall back until its by-product leaves, or until a further step uses it up, which is assumed to take a second. Only the time that a site spends unreacted is counted, so a rate can exceed that step's. A layer's group that leaves as a molecule counts as lost only once it's in the gas. Tunnelling, other conformers and a weakly bound molecule's free gliding are left out, so the spread isn't the whole error. These are single steps on an ideal face, and not rates of growth.", "celsius": [150, 250, 350, 450], "reactions": [{"equation": "2 C₆H₁₃S* → C₁₂H₂₆S* + S*", "note": "By r²SCAN+rVV10 at 250 °C its product mostly falls back, so its rate rests on the assumed further step, and would be higher if that is quicker, as when its parts move apart on the metal or one of them desorbs.", "vibrations": "calculated and estimated", "over_its_transition_state": {"log10_prefactor_per_second_at_250_C": 13.6, "arrhenius_activation_energy_eV_at_250_C": {"r²SCAN+rVV10": 2.09, "rev-vdW-DF2": 1.99, "optB88-vdW": 1.91}, "log10_rate_constant_per_second": {"r²SCAN+rVV10": [-11.3, -6.6, -3.3, -1.0], "rev-vdW-DF2": [-10.1, -5.6, -2.5, -0.3], "optB88-vdW": [-9.2, -4.8, -1.9, 0.3], "spread": [2.1, 1.8, 1.4, 1.3]}}, "log10_reverse_rate_constant_per_second": {"r²SCAN+rVV10": [0.0, 2.6, 4.3, 5.6], "rev-vdW-DF2": [1.2, 3.6, 5.1, 6.3], "optB88-vdW": [1.5, 3.8, 5.3, 6.5], "spread": [1.5, 1.2, 1.0, 0.9]}, "log10_rate_of_first_reaching_its_product_per_site_per_second": {"r²SCAN+rVV10": [-11.3, -6.6, -3.3, -1.0], "rev-vdW-DF2": [-10.1, -5.6, -2.5, -0.3], "optB88-vdW": [-9.2, -4.8, -1.9, 0.3], "spread": [2.1, 1.8, 1.4, 1.3]}, "log10_rate_per_site_per_second_if_it_were_the_only_reaction": {"r²SCAN+rVV10": [-11.7, -9.2, -7.7, -6.6], "rev-vdW-DF2": [-11.4, -9.1, -7.7, -6.6], "optB88-vdW": [-10.7, -8.6, -7.2, -6.2], "spread": [1.0, 0.6, 0.5, 0.4]}}, {"equation": "C₆H₁₃S* → C₆H₁₂ + SH*", "vibrations": "calculated and estimated", "over_its_transition_state": {"log10_prefactor_per_second_at_250_C": 13.6, "log10_rate_constant_per_second": {"r²SCAN+rVV10": [-22.4, -15.5, -10.8, -7.5], "rev-vdW-DF2": [-20.2, -13.8, -9.4, -6.2], "optB88-vdW": [-21.0, -14.4, -9.9, -6.6], "spread": [2.2, 1.7, 1.4, 1.3]}}, "log10_rate_per_site_per_second_if_it_were_the_only_reaction": {"r²SCAN+rVV10": [-22.4, -15.5, -10.8, -7.5], "rev-vdW-DF2": [-20.2, -13.8, -9.4, -6.2], "optB88-vdW": [-21.0, -14.4, -9.9, -6.6], "spread": [2.2, 1.7, 1.4, 1.3]}}]}, "notes_on_the_results": {"doubts": ["In 2 C₆H₁₃S* → C₁₂H₂₆S* + S* nothing was followed to the gas. Its products lie where the path ended, which may be far above their lowest places. So the molecule may decompose nearly as fast as it crosses that top."]}, "run_times": ["r²SCAN+rVV10 relaxation, with the learned potential PET-MAD choosing the steps, 2 runs (342 to 360 atoms): 178 to 1,178 s each on 32 vCPUs (AMD EPYC, Intel Xeon).", "r²SCAN+rVV10 single point, with a search for lower electronic states, 10 runs (342 to 360 atoms): 732 to 1,783 s each on 32 vCPUs (AMD EPYC, Intel Xeon).", "search for the step's paths with the learned potential PET-MAD and D3(BJ), 2 runs (360 atoms): 8,231 to 16,658 s each on 32 vCPUs (Intel Xeon).", "r²SCAN+rVV10 search for saddles and their ends in the DFT code, with the learned potential PET-MAD choosing the steps, 2 runs (360 atoms): 1,821 to 8,390 s each on 32 vCPUs (AMD EPYC, Intel Xeon).", "rev-vdW-DF2 single point, with a search for lower electronic states, 2 runs (360 atoms): 251 to 772 s each on 32 vCPUs (AMD EPYC).", "optB88-vdW single point, with a search for lower electronic states, 2 runs (360 atoms): 378 to 511 s each on 32 vCPUs (AMD EPYC, Intel Xeon).", "RPBE single point, with a search for lower electronic states, 2 runs (360 atoms): 544 to 754 s each on 32 vCPUs (Intel Xeon).", "rev-vdW-DF2 single points on 2 structures in the DFT code, with a search for lower electronic states (360 atoms): 699 s on 32 vCPUs (Intel Xeon).", "optB88-vdW single points on 2 structures in the DFT code, with a search for lower electronic states (360 atoms): 1,245 s on 32 vCPUs (Intel Xeon).", "RPBE single points on 2 structures in the DFT code, with a search for lower electronic states (360 atoms): 1,369 s on 32 vCPUs (Intel Xeon).", "r²SCAN+rVV10 search for saddles and their ends in the DFT code, with the learned potential PET-MAD choosing the steps (360 atoms): 16,187 s on 60 vCPUs (AMD EPYC).", "r²SCAN+rVV10 single point, with a search for lower electronic states, 7 runs (360 atoms): 461 to 2,189 s each on 60 vCPUs (AMD EPYC, Intel Xeon).", "r²SCAN+rVV10 relaxation of a molecule in the DFT code, with the learned potential PET-MAD choosing the steps (18 atoms): 34 s on 8 vCPUs (Intel Xeon).", "r²SCAN+rVV10 single point of a molecule in the DFT code, with a search for lower electronic states (18 atoms): 49 s on 8 vCPUs (Intel Xeon).", "rev-vdW-DF2 single point of a molecule in the DFT code, with a search for lower electronic states (18 atoms): 35 s on 8 vCPUs (Intel Xeon).", "optB88-vdW single point of a molecule in the DFT code, with a search for lower electronic states (18 atoms): 36 s on 8 vCPUs (Intel Xeon).", "RPBE single point of a molecule in the DFT code, with a search for lower electronic states (18 atoms): 21 s on 8 vCPUs (Intel Xeon).", "rev-vdW-DF2 single points on 4 structures in the DFT code, with a search for lower electronic states (360 atoms): 2,997 s on 60 vCPUs (Intel Xeon).", "optB88-vdW single points on 4 structures in the DFT code, with a search for lower electronic states (360 atoms): 1,509 s on 60 vCPUs (Intel Xeon).", "RPBE single points on 4 structures in the DFT code, with a search for lower electronic states (360 atoms): 4,635 s on 60 vCPUs (Intel Xeon).", "r²SCAN+rVV10 force constants by finite differences in the DFT code, 6 runs (360 atoms): 1,870 to 4,217 s each on 32 vCPUs (AMD EPYC, Intel Xeon).", "r²SCAN+rVV10 relaxation, with the learned potential PET-MAD choosing the steps (360 atoms): 702 s on 60 vCPUs (AMD EPYC)."]}